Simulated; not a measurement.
{"formula": "ZrSi2", "space_group": "Cmcm", "property": "core-level shift in X-ray photoemission", "of": {"line": "Si 2p", "reference": "silicon, in space group 227"}, "method": {"name": "r²SCAN without spin–orbit coupling, with a core electron lifted to the Fermi level on one atom in a supercell of 54 atoms, and the valence electrons relaxed (ΔSCF). Our own script subtracts the reference crystal's result", "program": "VASP 6.6.1, with our DFT code and pydefect 0.10.1 for a charged supercell's images", "known_error": "In our tests on 43 lines of metals it missed the measured shifts by 0.3 eV on average, and Pd's and Pt's in intermetallics were about 0.6 too high."}, "notes": ["The reference is counted from its valence band's top, so the shift is higher than it would be from its Fermi level, by up to its gap. The reference's hole is corrected for its periodic images, and that is subtracted with it.", "The sites of Si are numbered as the structure lists them, and a value without a site is the mean over its atoms.", "A positive shift is a higher binding energy than the reference's. The initial-state part is from the level's depth in the ground state, and the screening part is positive where the hole is screened less well than in the reference. Satellites, vibrations and surfaces are left out.", "The level's depth is from the crystal's own cell, and the screening part from two runs of the supercell with the same settings, with the hole and without. There the hole's atom is a species of its own, and the others may have softer PAW files.", "The reference was calculated at its measured structure."], "structure": {"cell": {"a": 3.687, "b": 14.87, "c": 3.666}, "sites": [["Zr", "4c", 0, 0.1059, 0.25], ["Si", "4c", 0, 0.4483, 0.25], ["Si", "4c", 0, 0.7497, 0.25]], "relaxed_in": "r²SCAN", "starting_structure": "a measured one from the Crystallography Open Database"}, "values": {"binding_energy_from_the_fermi_level_eV": 99.1, "binding_energy_shift_eV": 0.31, "initial_state_part_eV": 0.7, "screening_part_eV": -0.39, "binding_energy_from_the_fermi_level_by_site_eV": {"Si1": 99.09, "Si2": 99.1}, "binding_energy_shift_by_site_eV": {"Si1": 0.3, "Si2": 0.31}, "initial_state_part_by_site_eV": {"Si1": 0.62, "Si2": 0.77}, "screening_part_by_site_eV": {"Si1": -0.33, "Si2": -0.46}, "counted_from": "the Fermi level", "reference_counted_from": "the valence band's top"}, "ground_state": {"method": "r²SCAN", "program": "our DFT code", "energy_above_hull_meV_per_atom": 0, "magnetic_order": "none"}, "run_times": {"this_property": ["Our DFT code, r²SCAN DFPT permittivity and Born charges with their ground state (2 atoms, 9×9×9 k-mesh, 9×9×9 k-mesh for the density and further k-points of its own for the field's response): 3 s on 4 vCPUs (AMD EPYC).", "pydefect, image-charge correction: 2 s on 4 vCPUs (AMD EPYC).", "Its runs, timed or not, include those on its reference."]}}